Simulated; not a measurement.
{"formula": "RbK2NpO5", "space_group": "Immm", "property": "effective masses", "method": {"name": "r²SCAN without spin–orbit coupling or phonons, as the bare bands' conductivity masses, averaged over each edge's carriers at 300 K", "program": "The DFT code and BoltzTraP2 26.3.1"}, "notes": ["A carrier's mass is the harmonic mean over directions.", "The distance to the next band is the least at one k-point, among the states within 0.1 eV of the edge.", "A density-of-states mass gives the effective density of states at 300 K, and can lie under the conductivity mass where a band isn't parabolic.", "Values are capped at 50 mₑ. A heavier mass is only rough, and the interpolation's noise can make it far too light.", "In reality an actinide's 5f bands are much changed by spin–orbit coupling and by correlation, which are left out, so the figures for any edge that is made of them are only a rough guide.", "Coordinates of k are in the reciprocal axes of the conventional cell.", "The remaining notes are on the crystal's structure and ground state.", "Where empty 5f levels set the gap, that in r²SCAN can be far narrower than a hybrid functional's, and we haven't tested it against measurement.", "With spin–orbit coupling a gap in r²SCAN is usually too narrow, so it needn't be nearer the real one than the gap without."], "caution": "Some of these results are doubtful; see the notes after them.", "values": {"electron_mass_mₑ": "over 50", "electron_masses_by_direction_mₑ": {"along a": "over 50", "along b": "over 50", "along c": "over 50"}, "electron_density_of_states_mass_mₑ": 37, "effective_density_of_conduction_states_at_300_K_per_cm3": 5.7e+21, "conduction_bottom_at": "zone-boundary point k = (0.5, 0, 0.5)", "distance_to_the_next_conduction_band_eV": 0.64, "hole_mass_mₑ": 4.7, "hole_masses_by_direction_mₑ": {"along b": 4.0, "along a": 4.2, "along c": 6.8}, "hole_density_of_states_mass_mₑ": 7.0, "effective_density_of_valence_states_at_300_K_per_cm3": 4.6e+20, "valence_top_at": "near k = (0, 0.33, 1)", "distance_to_the_next_valence_band_eV": 0.07}, "structure": {"cell": {"a": 4.338, "b": 6.308, "c": 12.246}, "sites": [["Rb", "2a", 0, 0, 0], ["K", "4j", 0.5, 0, 0.2751], ["Np", "2c", 0.5, 0.5, 0], ["O", "2d", 0.5, 0, 0.5], ["O", "8l", 0, 0.2153, 0.3862]], "relaxed_in": "r²SCAN", "starting_structure": "a calculated one from the Alexandria database"}, "ground_state": {"method": "r²SCAN", "program": "dft", "energy_above_hull_meV_per_atom": 0, "magnetic_order": "none"}, "notes_on_the_results": {"notes": ["Electrons, whose edge lies at the zone-boundary point k = (0.5, 0, 0.5): 170 mₑ along a, 170 along b and 30000 along c, with a harmonic mean of 250. Their density-of-states mass, with all bands and valleys, is 37.4 mₑ. At the edge's own wavevector, the next band lies 0.67 eV higher. Among the states within 0.1 eV of the edge, that vertical distance falls to about 0.64 eV.", "The gap of these bands, 1.36 eV, is well under HSE06's with spin–orbit coupling, 2.64, so their edges may be other states than the real ones, or have other shapes."], "on_the_method": {"known_error": "We have no test on bands as narrow as its electrons' and holes', whose masses depend strongly on the functional, and whose real carriers often hop as small polarons."}}, "run_times": {"this_property": ["r²SCAN single point with band energies, 3 runs (9 atoms, 72 k-points): from 8 s (bands at 1 k-point) to 26 s (bands at 83 k-points) on 4 vCPUs (Intel Xeon), summing to 48 s.", "r²SCAN single point with band energies, 3 runs (9 atoms, 72 k-points): from 10 s to 18 s (both of those: bands at 320 k-points) on 16 vCPUs (Intel Xeon), summing to 41 s.", "BoltzTraP2, band interpolation and Boltzmann transport (9 atoms, 5 bands, 342 irreducible k-points): 7 s on 4 vCPUs (AMD EPYC).", "Together these used 15 vCPU-minutes."]}}